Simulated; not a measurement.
{"formula": "Pd3Sn", "space_group": "Pm-3m", "property": "surface energy and work function", "of": {"face": "(1 0 0)", "terminations": ["PdSn, with 2 Pd at 2.00 Å beneath it as cut", "2 Pd, with PdSn at 2.00 Å beneath it as cut"]}, "method": {"name": "r²SCAN on a slab", "program": "dft", "known_error": "In our r²SCAN tests, work functions were 0.2 eV too low on average and up to 0.7 (37 faces of 16 crystals), and five elements' mean surface energies within 21% of measurement; compounds' are untested."}, "notes": ["The surface stress is rough: in our test on one face of a metal, it went from 0.8 to 1.9 N/m with the mesh and the thickness.", "The cut breaks 25.0 Pd–Pd (2.83 Å) and 25.0 Pd–Sn (2.83 Å) bonds per nm², for the two new faces together.", "The slab's two sides differ, so its energy and stress are their means, and any pair of numbers is in the order of the terminations.", "The slab is bare and stoichiometric. A learned potential (PET-OMat) chose its cut and starting positions, from which r²SCAN relaxed it, with its middle held. A reconstruction may have been missed, and no other thickness was tried.", "The values leave out spin–orbit coupling."], "caution": "The crystal's structure or ground state is in some doubt; see the notes after the results.", "structure": {"cell": {"a": 4.002}, "sites": [["Pd", "3c", 0, 0.5, 0.5], ["Sn", "1a", 0, 0, 0]], "relaxed_in": "r²SCAN", "starting_structure": "a measured one from the Crystallography Open Database", "slab": {"atoms": 16, "thickness_A": 16.0, "surface_cell": {"a": 4.0, "b": 4.0, "gamma": 90.0}}}, "values": {"mean_surface_energy_J_per_m2": 1.63, "work_function_eV": [4.16, 4.89], "mean_tensile_surface_stress_averaged_over_directions_N_per_m": 1.3, "outer_atoms_move_out_from_slab_middle_A": [{"Pd": 0.0, "Sn": -0.06}, {"Pd": -0.09}]}, "ground_state": {"method": "r²SCAN", "program": "dft", "energy_above_hull_meV_per_atom": 0, "magnetic_order": "none"}, "notes_on_the_results": {"notes": ["The remaining notes are on the crystal's structure and ground state.", "Learned potentials relaxed some other structures of this formula and put them higher, and DFT didn't calculate them, so one may still be lower.", "Spin–orbit coupling takes the ground state's density of states at the Fermi level from 0.21 to 0.16 per eV per atom."]}, "run_times": {"this_property": ["The learned potential PET-OMat, first guess at the structure, which DFT may not use (4 atoms): 16 s on 4 vCPUs (AMD EPYC).", "The learned potential PET-OMat, screening and relaxations of candidate slabs, 3 runs (at most 112 atoms): from 25 s (1 face) to 78 s (8 faces) on 16 vCPUs (AMD EPYC), summing to 2.3 min.", "r²SCAN relaxation in a fixed cell, 5 runs (cell with vacuum): from 55 s (16 atoms, 81 k-points, 4 steps) to 4.4 min (48 atoms, 35 k-points, 4 steps) on 16 vCPUs (AMD EPYC), summing to 12 min.", "r²SCAN single point, 4 runs (cell with vacuum): from 24 s (28 atoms, 100 k-points) to 4.4 min (48 atoms, 70 k-points) on 16 vCPUs, summing to 8.5 min.", "r²SCAN single point, 5 runs: from 28 s (4 atoms, 3,332 k-points) to 2.4 min (16 atoms, 196 k-points, cell with vacuum) on 4 vCPUs, summing to 7.7 min.", "Together these used 6.7 vCPU-hours.", "These runs were for 5 cuts of its faces together."]}}